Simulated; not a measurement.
{"formula": "Ca3BiO3Cl3", "space_group": "Pnma", "property": "effective masses", "method": {"name": "r²SCAN without spin–orbit coupling or phonons, as the bare bands' conductivity masses, averaged over each edge's carriers at 300 K", "program": "The DFT code and BoltzTraP2 26.3.1"}, "notes": ["A carrier's mass is the harmonic mean over directions.", "The distance to the next band is the least at one k-point, among the states within 0.1 eV of the edge.", "Spin–orbit coupling on its heavy atoms can change the masses markedly.", "Coordinates of k are in the reciprocal axes of the conventional cell.", "The remaining notes are on the crystal's structure and ground state.", "With spin–orbit coupling a gap in r²SCAN is usually too narrow, so it needn't be nearer the real one than the gap without."], "caution": "Some of these results are doubtful; see the notes after them.", "values": {"electron_mass_mₑ": 7.8, "electron_masses_by_direction_mₑ": {"along a": 5.8, "along b": 6.3, "along c": 18}, "electron_density_of_states_mass_mₑ": 11, "effective_density_of_conduction_states_at_300_K_per_cm3": 9.3e+20, "conduction_bottom_at": "near k = (0.12, 0.5, 0.5)", "distance_to_the_next_conduction_band_eV": 0.0, "hole_mass_mₑ": 7.4, "hole_masses_by_direction_mₑ": {"along c": 6.7, "along b": 7.2, "along a": 8.4}, "hole_density_of_states_mass_mₑ": 7.2, "effective_density_of_valence_states_at_300_K_per_cm3": 4.8e+20, "valence_top_at": "near k = (0.17, 0, 0)", "distance_to_the_next_valence_band_eV": 0.0}, "structure": {"cell": {"a": 6.43, "b": 10.67, "c": 11.619}, "sites": [["Ca", "4c", 0.1445, 0.25, -0.0015], ["Ca", "8d", 0.1386, 0.0764, 0.6154], ["Bi", "4c", 0.111, 0.25, 0.3729], ["O", "4c", 0.2908, 0.25, 0.523], ["O", "8d", 0.0812, 0.6176, 0.5477], ["Cl", "4c", 0.345, 0.25, 0.7914], ["Cl", "8d", 0.0413, 0.5277, 0.8441]], "relaxed_in": "r²SCAN", "starting_structure": "a calculated one from the Materials Cloud three-dimensional crystals database, as copied in the data set Massive Atomic Diversity"}, "ground_state": {"method": "r²SCAN", "program": "dft", "energy_above_hull_meV_per_atom": 0, "magnetic_order": "none"}, "notes_on_the_results": {"notes": ["Two bands meet at the conduction bottom, to within 5 meV.", "The remaining notes are on the crystal's structure and ground state.", "The ground state's band edges weren't searched for again with spin–orbit coupling, so its gap with that may be too wide.", "Without spin–orbit coupling, a wide gap in r²SCAN of an oxide of Bi is typically within about 10% of the measured edge of absorption."], "on_the_method": {"known_error": "We have no test on bands as narrow as its electrons' and holes', whose masses depend strongly on the functional, and whose real carriers often hop as small polarons."}}, "run_times": {"this_property": ["r²SCAN single point with band energies, 6 runs (40 atoms, 12 k-points): from 11 s (bands at 4 k-points) to 2.3 min (bands at 320 k-points) on 16 vCPUs (AMD EPYC), summing to 7.4 min.", "r²SCAN single point with band energies (40 atoms, 12 k-points, bands at 2 k-points): 25 s on 4 vCPUs (AMD EPYC).", "BoltzTraP2, band interpolation and Boltzmann transport (40 atoms, 15 bands, 330 irreducible k-points): 8 s on 4 vCPUs (AMD EPYC).", "Together these used 2.0 vCPU-hours."]}}